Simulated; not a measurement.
{"formula": "Ba2PdCu", "space_group": "R3m", "property": "plasma frequency and Fermi velocity", "method": {"name": "r²SCAN+rVV10", "program": "The DFT code and BoltzTraP2 26.3.1", "known_error": "In our tests on 28 metals, its plasma frequencies missed the measured ones by 13% in the median and were mostly too high, most of all in the magnets Fe and FeSn, at 1.7 and 2.6 times the measured."}, "notes": ["BoltzTraP2 interpolated the bands from 169 irreducible k-points. The sums over the Fermi surface are at 300 K, without spin–orbit coupling. The plasma frequency is Drude's, unscreened. All electrons are taken to have one mean free path λ, which isn't calculated. Correlations that make electrons heavier are left out."], "values": {"plasma_frequency_eV": 3.43, "rms_fermi_velocity_1e5_m_per_s": 4.07, "resistivity_times_mean_free_path_1e-16_ohm_m2": 18.5, "lowest_plasma_frequency_eV": 3.12, "highest_plasma_frequency_eV": 3.57, "resistivity_times_mean_free_path_along_best_axis_1e-16_ohm_m2": 17.3, "resistivity_times_mean_free_path_along_worst_axis_1e-16_ohm_m2": 21.4}, "structure": {"cell": {"a": 4.487, "c": 24.884}, "sites": [["Ba", "3a", 0, 0, 0], ["Ba", "3a", 0, 0, 0.1631], ["Pd", "3a", 0, 0, 0.4146], ["Cu", "3a", 0, 0, 0.7483]], "relaxed_in": "r²SCAN+rVV10", "starting_structure": "a calculated one from the Alexandria database"}, "ground_state": {"method": "r²SCAN+rVV10", "program": "dft", "energy_above_hull_meV_per_atom": 14, "magnetic_order": "none"}, "notes_on_the_results": {"notes": ["The plasma frequency is 3.57 eV in the ab plane and 3.12 along c, with a root mean square of 3.43. On their own k-mesh, these sums have 0.98 states per eV and atom at the Fermi level.", "The resistivity times λ is 17.3 × 10⁻¹⁶ Ω m² in the ab plane and 21.4 along c, with a harmonic mean of 18.5."]}, "run_times": {"this_property": ["r²SCAN+rVV10 single point with band energies, 2 runs (4 atoms, 392 k-points): 17 s (bands at 66 k-points) and 29 s (bands at 169 k-points) on 4 vCPUs (AMD EPYC).", "r²SCAN+rVV10 single point with band energies (4 atoms, 392 k-points, bands at 320 k-points): 52 s on 16 vCPUs (AMD EPYC).", "BoltzTraP2, band interpolation and Boltzmann transport, 2 runs (4 atoms, 3 bands): 3 s (66 irreducible k-points) and 3 s (169 irreducible k-points) on 4 vCPUs (AMD EPYC).", "Together these used 17 vCPU-minutes."]}}